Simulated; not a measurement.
{"formula": "Ba2Pd4SbAs3", "space_group": "P-4m2", "property": "optical response and colour of a metal", "method": {"name": "r²SCAN", "program": "dft", "known_error": "In our tests on 21 metals, its reflectance near 633 nm missed the measured one by 4 percentage points in the median, but by 19 to 28 in copper, TiN and AuAl₂, and in an earlier test by 38 in VN."}, "notes": ["The spectrum is that of independent particles, without local fields or spin–orbit coupling. The free electrons' damping isn't calculated, but taken as 0.1 eV. The transitions between bands are smeared by 0.1 eV, and their lifetimes, which would smooth peaks and dips, are left out.", "A reflectance is a flat surface's at normal incidence, and the colour is that of its mirror reflection in daylight. They and ε are means over polarisations. The film is free-standing and has that mean ε, and the sunlight is AM1.5G. The sphere is far smaller than the wavelength, and a value for a range is a mean over photon energy. The dip is the lowest clear local minimum from 390 to 750 nm, and its place is only rough.", "The lowest plasmon is taken as the first energy at which ε₁ rises through zero with an ε₂ under 2, or under 5 if that zero is sharp. The strongest peak of energy loss can lie far higher. Over 8 eV ε₁ often grazes zero, so the plasmon can be many eV wide, and another zero could have counted. Its energy hasn't been tested against measurement."], "structure": {"cell": {"a": 4.585, "c": 10.451}, "sites": [["Ba", "2g", 0, 0.5, 0.2411], ["Pd", "1a", 0, 0, 0], ["Pd", "1b", 0.5, 0.5, 0], ["Pd", "2g", 0, 0.5, 0.6294], ["Sb", "1c", 0.5, 0.5, 0.5], ["As", "1d", 0, 0, 0.5], ["As", "2g", 0, 0.5, 0.8793]], "relaxed_in": "r²SCAN", "starting_structure": "a calculated one from the Alexandria database"}, "values": {"unscreened_plasma_energy_of_free_electrons_eV": 3.77, "least_unscreened_plasma_energy_over_polarisations_eV": 1.61, "polarisation_of_plasmon_and_onset": "across c", "lowest_plasmon_eV": 12.5, "interband_onset_eV": null, "reflectance_percent": {"450 nm": 23, "550 nm": 42, "633 nm": 57, "650 nm": 59}, "permittivity_at_633_nm": {"ε1": -5.3, "ε2": 7.3}, "dip_in_reflectance": {"wavelength_nm": 470, "reflectance_percent": 21}, "interband_ε2": {"0.5 eV": 72, "0.75 eV": 33, "1 eV": 30, "1.25 eV": 19, "1.5 eV": 11, "2 eV": 6.8, "3 eV": 6.7, "5 eV": 7.6}, "plasmonic_quality_−ε1/ε2_at_633_nm": 0.72, "colour_CIELAB": {"L*": 71, "a*": 11, "b*": 26, "C*": 28}, "sunlight_absorbed_by_an_opaque_piece_percent": 43, "daylight_through_a_10_nm_film_percent": 58, "width_of_hyperbolic_range_eV": 0.0, "absorption_of_a_small_sphere_in_water_um2_per_um3": {"400 to 700 nm": 27, "700 to 1350 nm": 7.3}, "mean_interband_ε2_from_800_to_2500_nm": 30}, "ground_state": {"method": "r²SCAN", "program": "dft", "energy_above_hull_meV_per_atom": 40, "magnetic_order": "none"}, "notes_on_the_results": {"notes": ["The free electrons' plasma energy is 3.77 eV (4.5 across c and 1.6 along c). The plasmon is given for light polarised across c, where the crystal conducts best. That polarisation's ε₁ first rises through zero at 2.45 eV, but with an ε₂ of 5.2 that is too damped to count as a plasmon. The lowest zero that is sharp, or has little loss, is the plasmon at 12.50 eV.", "Up to 8 eV, the mean ε₂ of the transitions between bands has local peaks of 9.1 at 3.3 eV and 6.6 at 7.2 eV. For light polarised across c, the ε₂ of the transitions between bands is already over 1 at 0.3 eV, the lowest energy that is looked at, so no onset is given. A clear window, in which it stays under 1 just above the plasmon, is looked for only where the plasmon lies under 5 eV.", "Between 0.5 and 5 eV, a small sphere of it in water absorbs with its most prominent peak at 2.24 eV, where its cross-section for each volume is 46 μm² per μm³ and ε is −1.6 + 4.1i for the polarisation that absorbs most. The sphere's plasmon needs ε₁ near −3.5 and a small ε₂.", "From 5.67 eV to 6.26 eV, ε₁ is negative for one polarisation and positive for another, and that is the widest of several such stretches. But to count as hyperbolic it has to be larger in size than ε₂ in both, and no such range is 0.05 eV wide. Within that stretch it comes nearest at 6.04 eV, where ε is 0.85 + 6.2i across c and −0.55 + 6.3i along c."]}, "run_times": {"this_property": ["r²SCAN single point with independent-particle optics (10 atoms, 294 k-points, 147-point k-mesh for the optics, 171 bands, k·p interpolation between the k-points): 2.7 min on 4 vCPUs (Intel Xeon)."]}}